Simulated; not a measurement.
{"formula": "Ni8Ir2Zn", "space_group": "C2/m", "property": "magnetocrystalline anisotropy and orbital moments", "method": {"name": "r²SCAN with spin–orbit coupling, in the projected form, by second variation, summed by tetrahedra, without the spins' canting", "program": "dft", "known_error": "On 20 ferromagnetic metals in our tests, given their measured structures and orders, it had the measured easy direction for 16 and the anisotropy constant within a factor of two for 10, but another order can reverse its sign. r²SCAN has no unique form for spins that can tilt. On 60 random magnets with small cells, in the DFT code but with smearing, older PAW data and coarser k-meshes, the spin–orbit part in its multicollinear form, which we trust less, differed from the projected form's by a median of 21%, and had the other sign for 6."}, "notes": ["The anisotropy field is 2K/M, the magnetic hardness is √(K/μ₀M²), and the bound on the energy product is for a coercivity as large as that field.", "With so heavy an element, second variation can be a third off a self-consistent result.", "The anisotropy is for 0 K, and includes the dipolar energy. We haven't tested the orbital moments against measurements.", "An element's sites are numbered as they come in the structure.", "The remaining notes are on the crystal's structure and ground state.", "r²SCAN can give a metal moments that are too large, or that the real one lacks, and can choose the wrong order."], "values": {"anisotropy_constant_MJ_per_m3": 2.37, "anisotropy_energy_meV_per_magnetic_atom": 0.19, "easy_axis": "[0.35 0 1]", "hard_axis": "b", "direction_is_clear_of_the_k_point_error": true, "anisotropy_field_T": 10, "magnetic_hardness_parameter": 2.96, "bound_on_the_energy_product_kJ_per_m3": 68, "spin_magnetisation_T": 0.58, "orbital_moments_μB": {"spins along [0.35 0 1]": {"Ni1": 0.044, "Ni2": 0.038, "Ni3": 0.051, "Ni4": 0.031, "Ir": 0.091}, "spins along [−0.65 0 1]": {"Ni1": 0.037, "Ni2": 0.034, "Ni3": 0.017, "Ni4": 0.055, "Ir": 0.112}}}, "structure": {"cell": {"a": 12.881, "b": 3.594, "c": 5.677, "beta": 105.68}, "sites": [["Ni", "4i", 0.0875, 0, 0.4549], ["Ni", "4i", 0.1809, 0, 0.9137], ["Ni", "4i", 0.3663, 0, 0.8205], ["Ni", "4i", 0.4543, 0, 0.2759], ["Ir", "4i", 0.2743, 0, 0.3579], ["Zn", "2a", 0, 0, 0]], "relaxed_in": "r²SCAN", "starting_structure": "a calculated one from the Alexandria database"}, "ground_state": {"method": "r²SCAN", "program": "dft", "energy_above_hull_meV_per_atom": 19, "magnetic_order": "ferromagnetic"}, "notes_on_the_results": {"notes": ["Spin–orbit coupling is added to the collinear state by second variation. In r²SCAN the spin moments within atomic spheres are Ni1 0.78, Ni2 0.69, Ni3 0.66, Ni4 0.70, Ir 0.57, Zn −0.04 μB. The magnetic atoms are taken to be those of Ni1, Ni2, Ni3, Ni4 and Ir.", "The easiest direction is [0.35 0 1]. Spins along [−0.65 0 1] cost 0.187 meV per magnetic atom more, and along b, the hardest, 0.397. The barrier between the first two is K = 2.37 MJ/m³, to within about 0.10 from the k-points and how they are summed.", "In meV per magnetic atom, the energy along [−0.65 0 1] less that along [0.35 0 1] is made of +0.203 from spin–orbit coupling in second variation with smearing, −0.016 from removing the smearing and +0.000 from the dipolar fields between the atoms (without a sample's shape). Half the change in each element's spin–orbit energy is Ni −0.028, Ir +0.109, Zn −0.005. That splits what two elements cause together equally between them, and would add up to the first part if second order were exact. Here the shares add up to +0.076, which is far from it, so they are at best a rough guide to which element causes the anisotropy.", "Orbital moments are means over a site's atoms, projected on orthogonalised (Löwdin) atomic orbitals, in second variation, and positive where parallel to the atom's spin.", "The dipolar part is summed over the spin density of the run without spin–orbit coupling. It leaves out each atom's field on itself, taking an atom to be all the points that lie nearest to it.", "In its projected form, r²SCAN sees the spin density only along the direction that is being tested, so a tilt of the spins away from that direction has no exchange field. Symmetry lets the spins cant when they lie along some of these directions. The projected form leaves out the energy of that canting, which can exceed the whole anisotropy, and reverse its sign.", "The finest k-mesh has 9,072 points. The directions' energies are summed on it by tetrahedra, which have no smearing but converge more slowly with the k-mesh. The density, the spin and orbital moments and the elements' shares have a Gaussian smearing of 0.1 eV. The PAW data and the cutoff, of 627 eV, are the defaults of the DFT code."]}, "run_times": {"this_property": ["r²SCAN single point (11 atoms, 336 k-points, spin-polarised): 29 s on 8 vCPUs (Intel Xeon).", "NumPy and SciPy, dipolar sum over the spin density: 4 s on 8 vCPUs (Intel Xeon).", "r²SCAN single point with force-theorem magnetic anisotropy, continued from the converged state, 2 runs (11 atoms, 336 k-points, spin-polarised): 6.0 min (2,688-point k-mesh for the non-self-consistent bands) and 19 min (9,072-point k-mesh for the non-self-consistent bands) on 8 vCPUs (Intel Xeon).", "Together these used 3.4 vCPU-hours."]}}